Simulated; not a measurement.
{"formula": "IrSbBr6", "space_group": "C2", "property": "Mössbauer parameters", "of": {"nucleus": "121Sb"}, "method": {"name": "r²SCAN+rVV10", "program": "dft", "known_error": "In our tests its isomer shifts missed 16 measured ones by 0.5 mm/s on average, and its quadrupole couplings missed 83 measured ones of various elements, three of them Sb's, by 10% in the median."}, "notes": ["The parameters are for atoms at rest. Velocities are for the γ ray of 37.13 keV. The coupling is eQVzz, for the ground level's tabulated quadrupole moment Q of −543 mb (Stone, IAEA, INDC(NDS)-0833, 2021).", "The isomer shift is against InSb, from the density at the nucleus by a straight line that is fitted to the measured shifts of 16 sites. In our tests that line put InSb itself at +0.47 mm/s, and not at zero. How well it ranks similar crystals hasn't been tested.", "Spin–orbit coupling is left out, which can move the gradients at and beside Ir and Sb. In our tests it moved some heavy elements' by next to nothing, and Bi's in Bi₂Se₃ by over half.", "The remaining notes are on the crystal's structure and ground state.", "In our tests on compounds of Rh, Ir, Pd, Pt or Au with oxygen or a halogen, the gap in r²SCAN+rVV10 was typically 30 to 50% narrower than HSE06's, which may itself be too wide."], "values": {"sites": {"Sb": {"isomer_shift_mm_per_s": -9.75, "quadrupole_coupling_mm_per_s": -2.35, "Vzz_1e21_V_per_m2": 5.37, "asymmetry": 0.1, "Vzz_axis": "at 63° to its shortest bond (to Br)"}}}, "structure": {"cell": {"a": 6.722, "b": 11.672, "c": 6.533, "beta": 109.68}, "sites": [["Ir", "2a", 0, 0, 0], ["Sb", "2a", 0, 0.3326, 0], ["Br", "4c", 0.225, 1.0021, 0.7638], ["Br", "4c", 0.2303, 0.1475, 0.2476], ["Br", "4c", 0.2256, 0.85, 0.2438]], "relaxed_in": "r²SCAN+rVV10", "starting_structure": "a calculated one from the Open Quantum Materials Database"}, "ground_state": {"method": "r²SCAN+rVV10", "program": "dft", "energy_above_hull_meV_per_atom": 41, "magnetic_order": "none"}, "notes_on_the_results": {"notes": ["By Löwdin's projections, Sb's valence shell holds 1.99 s and 2.13 p electrons, of which the p orbital along the axis of Vzz holds 0.68 electrons, and the two across it 0.72 each on average. These counts move charge from anions to cations, so they compare only between sites with like neighbours, and to about 0.03 electron. In our tests an imbalance of under 0.2 electron followed the gradient poorly. In a few test crystals an s electron was worth about −19 mm/s of shift, and a p electron +1."]}, "run_times": {"this_property": ["r²SCAN+rVV10 single point with electric field gradients (8 atoms, 180 k-points): 46 s on 4 vCPUs (Intel Xeon).", "r²SCAN+rVV10 single point (8 atoms, 180 k-points): 63 s on 4 vCPUs (Intel Xeon).", "Together these used 7.3 vCPU-minutes."]}}